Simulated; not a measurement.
{"formula": "ZrCoBi", "space_group": "F-43m", "property": "infrared spectrum", "method": {"name": "r²SCAN, from the harmonic vibrations at Γ and the Born charges", "program": "dft", "known_error": "In our tests of r²SCAN on 200 measured infrared and Raman lines of 41 crystals, half of the frequencies were within 1.6% and nine in ten within 7%, soft ones worst, but no intensity was compared with a measurement."}, "notes": ["By symmetry, the optical modes are 2T2, seen in both Raman and infrared spectra.", "The values leave out spin–orbit coupling."], "caution": "The crystal's structure or ground state is in some doubt; see the notes after the results.", "structure": {"cell": {"a": 6.184}, "sites": [["Zr", "4a", 0, 0, 0], ["Co", "4c", 0.25, 0.25, 0.25], ["Bi", "4b", 0.5, 0.5, 0.5]], "relaxed_in": "r²SCAN", "starting_structure": "a calculated one from the Materials Project"}, "values": {"infrared_active_lines": 2, "strongest_line_cm-1": 218, "its_intensity_km_per_mol": 1544, "total_intensity_km_per_mol": 1577, "highest_polar_longitudinal_frequency_cm-1": 267, "lines": [{"frequency_cm-1": 177, "symmetry": "T2", "relative_intensity": 2, "raman_active": true, "kinetic_energy": "Zr 46%, Bi 41%"}, {"frequency_cm-1": 218, "symmetry": "T2", "relative_intensity": 100, "raman_active": true, "kinetic_energy": "Co 71%, Zr 28%", "motion": "stretches Co–Bi"}]}, "ground_state": {"method": "r²SCAN", "program": "dft", "energy_above_hull_meV_per_atom": 0, "magnetic_order": "none"}, "notes_on_the_results": {"notes": ["The Born charges, as means over directions and each element's atoms, are 3.00 for Zr, −4.98 for Co and 1.98 for Bi. A flat surface's strongest phonon polariton, at which the permittivity is −1, lies at 265 cm⁻¹.", "The lines are at their harmonic, transverse frequencies. Stability away from Γ wasn't calculated. Intensities are areas, averaged over directions and for a mole of the formula as it's written. A relative one has the largest as 100. Only the main shares of the kinetic energy are given. A line with no motion named may still stretch bonds.", "The remaining notes are on the crystal's structure and ground state.", "Spin–orbit coupling narrows the gap in r²SCAN little, if at all. In our tests on such compounds of Pb, Bi or Po, that gap was typically 20 to 30% narrower than HSE06's, which may itself be too wide."]}, "run_times": {"this_property": ["r²SCAN DFPT Γ-point phonons, permittivity and Born charges with their ground state (3 atoms, 6×6×6 k-mesh, 6×6×6 k-mesh for the field's response in a reduced basis): 47 s on 4 vCPUs (AMD EPYC)."]}}